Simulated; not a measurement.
{"material": "amorphous SiO₂/largely crystalline HfO₂ with an oxide layer of 50% Ca and 50% Sm", "family": "dipole layers between amorphous silica and largely crystalline hafnia", "design": {"dopant": "Sm", "codopant": "Ca", "share": 50}, "added_cations_1e14_per_cm2": {"Ca": 3.63, "Sm": 3.63}, "method": "Learned potentials made this structure. NEP89 quenched the two films, and PET-MAD relaxed them, and then, with every mass set to 25 u, melted the middle of the stack at 5000 K, held it at 3200 K for 4.5 ps, cooled it to 1400 K in 9 ps and then to 100 K, and relaxed it. r²SCAN in our DFT code at 500 eV (PAW, Γ point, dipole correction) then relaxed it for up to 12 steps, towards 0.12 eV/Å. Atoms tagged 0 stayed where the potentials put them, and those tagged 2 moved as one body. The undoped stacks' and crystalline oxides' values were calculated beforehand in our DFT code, with the same PAW files. A threshold shift is the vacuum step of a blank, which is the same stack with a layer of HfO₂, less this stack's. The learned potential is poor for open 4f shells, so it melted Y in place of Sm, and only the DFT relaxation tells the two apart. There Sm is trivalent, with its 4f electrons held in the core, so their levels are left out of the gap.", "check_against_measurements": "This method missed its check: for six elements, differences between mean shifts were 0.32 V off, where 0.25 was allowed and predicting no change gives 0.44. That supports a large change's direction, and not its size. The other quantities are unchecked. No measured shift was compared for Ca. No measured shift was compared for Sm.", "limits": "There is no silicon channel, gate metal or fixed charge, and the layer was put at the interface by hand. The potentials have no explicit long-range electrostatics. PET-MAD's energies favour large dipoles more than r²SCAN's do, so it probably exaggerates differences between layers. The slab's free faces can set its gap. The melt's height is fixed by an assumed volume for each oxide, which the added thickness mostly repeats.", "note": "This is one small glass. Its step scatters from glass to glass by 0.6 to 1.2 V, depending on the layer, so only the mean of many is a prediction. A state's shares are as our DFT code divides it among the atoms, and another division would give other shares.", "caution": "Some of these results are doubtful; see the notes after them.", "zero_of_the_shifts": "The blank only adds HfO₂ to HfO₂, which should shift nothing, yet its vacuum step lies 0.26 ± 0.05 V from that of the stack with no layer, for an unknown cause. So the zero of these shifts is unsure by about that much, and those from the blank were mostly more negative than the measured ones.", "threshold_shift_of_all_cells_V": {"mean": -0.645, "standard_error": 0.078, "cells": 128, "mean_from_the_stack_with_no_layer": -0.38}, "r2SCAN": {"vacuum_step_hafnia_less_silica_eV": -0.532, "slab_gap_eV": 4.249, "highest_filled_state_shares": {"Si": 0.0, "O": 0.93, "Hf": 0.03, "Ca": 0.01, "Sm": 0.02}, "lowest_empty_state_shares": {"Si": 0.06, "O": 0.57, "Hf": 0.23, "Ca": 0.07, "Sm": 0.07}, "threshold_shift_V": -0.43, "largest_force_left_eV_per_angstrom": 0.113, "dopants": {"Ca": {"effective_coordination_number": 5.62, "oxygen_bond_angstrom": 2.394, "share_of_its_oxygens_on_Si": 0.54, "share_of_its_oxygens_on_Hf": 0.58}, "Sm": {"effective_coordination_number": 5.49, "oxygen_bond_angstrom": 2.351, "share_of_its_oxygens_on_Si": 0.4, "share_of_its_oxygens_on_Hf": 0.65}}, "Si_O_Si_bridges": 42, "oxygens_on_one_Si": 12, "O_O_bonds": 0}, "structure_from_the_learned_potentials": {"cell_angstrom": [10.5, 10.5, 29.0], "elements": "Si O Si O O Si Si O Si O O O O Si O Si O O O O Si O Si O O Si Si Si O O O O Si O O Si O O O Si O O O Si O Si O O O O O O O Si Si O O O O O O O Si Si Si O Si O O Si O O Hf Hf Hf Hf Hf O O O Hf Hf O Hf Hf O O O O O O Hf O O O O O O Hf Hf O Hf O O O O O O Hf O O O Hf O Hf O Hf Hf O O O O O Hf O Hf O O O O O Hf Hf O Hf Hf O O O O O O O O O O Ca Sm O Sm Ca O Sm Ca O O Ca O O Sm O O", "tags": "111100101001000000000101111000010101001010100010101100110001111111110011222122222111221121121212111112121112121222121121221212121221122121112122111111111111111111", "positions_angstrom": [[7.878, 5.113, 8.984], [2.884, 2.116, 12.249], [7.923, 0.56, 11.959], [2.599, 5.435, 16.782], [0.617, 8.298, 5.816], [5.634, 7.336, 8.497], [3.209, 2.448, 13.915], [6.863, 6.361, 8.946], [0.187, 9.56, 12.214], [8.092, 10.269, 7.892], [0.619, 5.64, 5.952], [4.999, 8.036, 9.832], [3.835, 1.949, 5.326], [0.667, 4.243, 6.782], [4.625, 6.351, 7.671], [8.202, 0.136, 6.298], [4.425, 3.103, 7.567], [7.179, 9.641, 5.486], [0.771, 4.534, 8.38], [8.822, 2.155, 8.527], [4.677, 1.736, 8.406], [7.816, 4.185, 10.325], [8.435, 2.931, 7.16], [2.69, 9.13, 9.274], [4.225, 3.677, 14.161], [2.406, 6.288, 11.528], [3.13, 1.151, 10.947], [1.352, 7.004, 6.412], [7.817, 1.752, 6.175], [5.42, 7.312, 5.324], [9.778, 3.491, 6.46], [0.274, 9.288, 10.579], [3.579, 0.453, 5.969], [6.886, 10.028, 12.637], [2.006, 3.444, 6.349], [3.72, 8.784, 10.458], [9.753, 10.49, 5.818], [1.272, 7.04, 8.046], [2.869, 7.883, 11.507], [5.799, 8.831, 5.891], [3.914, 10.213, 11.294], [2.869, 7.014, 5.864], [1.423, 10.343, 12.834], [7.788, 0.97, 8.941], [6.238, 1.427, 8.73], [0.658, 9.84, 6.314], [9.33, 5.927, 8.996], [2.009, 0.063, 5.759], [10.464, 8.135, 13.006], [0.725, 9.852, 7.923], [8.002, 0.315, 10.375], [9.436, 0.167, 12.501], [3.978, 0.544, 7.547], [3.627, 3.347, 6.172], [0.907, 7.151, 13.978], [1.702, 0.858, 10.16], [5.976, 8.555, 7.484], [4.214, 4.76, 5.573], [7.401, 4.099, 7.683], [1.859, 6.211, 13.07], [7.128, 4.729, 12.78], [4.03, 1.929, 9.874], [8.067, 3.723, 11.898], [0.474, 5.971, 9.032], [6.356, 8.77, 13.53], [3.681, 5.362, 11.453], [1.279, 9.913, 9.439], [10.458, 6.18, 14.839], [4.566, 9.791, 5.408], [4.319, 6.324, 6.068], [9.552, 3.809, 12.478], [1.156, 6.09, 10.494], [6.852, 4.407, 22.144], [9.439, 2.654, 23.242], [4.189, 9.656, 23.235], [0.196, 6.349, 19.581], [9.441, 9.654, 23.24], [8.292, 0.908, 23.668], [5.443, 6.155, 21.659], [2.721, 6.156, 21.855], [1.605, 4.407, 22.146], [5.15, 6.023, 19.586], [4.126, 4.346, 19.166], [0.168, 2.548, 19.523], [9.438, 6.153, 23.242], [5.483, 4.41, 23.619], [9.114, 9.449, 17.924], [0.959, 4.452, 19.933], [0.232, 7.909, 23.608], [3.828, 1.008, 14.406], [5.549, 9.368, 14.858], [1.605, 7.907, 22.138], [9.407, 8.016, 19.958], [8.291, 4.407, 23.67], [0.676, 6.888, 17.68], [0.232, 4.402, 23.616], [6.248, 6.107, 17.896], [1.504, 0.919, 19.953], [2.682, 7.418, 17.296], [2.612, 0.911, 18.147], [6.556, 0.721, 19.753], [6.854, 7.902, 22.14], [8.822, 5.837, 18.956], [2.718, 2.659, 21.858], [6.346, 3.088, 17.846], [1.2, 2.471, 17.747], [3.926, 2.047, 16.983], [0.194, 2.649, 21.66], [5.264, 2.746, 19.501], [7.973, 6.153, 21.848], [6.461, 7.896, 20.024], [5.44, 2.665, 21.659], [6.856, 0.907, 22.14], [2.718, 9.658, 21.847], [0.128, 9.613, 19.469], [5.481, 0.908, 23.607], [5.052, 0.583, 16.048], [5.206, 9.606, 19.317], [8.292, 7.9, 23.668], [8.965, 3.018, 18.589], [7.968, 2.659, 21.854], [3.042, 7.911, 23.665], [9.548, 0.814, 19.668], [4.189, 2.658, 23.245], [1.466, 9.684, 17.83], [1.603, 0.907, 22.141], [5.256, 7.798, 12.86], [3.042, 0.905, 23.666], [1.691, 8.106, 15.041], [0.191, 9.658, 21.655], [5.483, 7.907, 23.611], [6.166, 7.545, 16.088], [7.84, 4.488, 17.866], [3.041, 4.41, 23.676], [4.19, 6.157, 23.244], [7.974, 7.768, 18.574], [5.441, 9.653, 21.652], [1.426, 7.929, 20.068], [8.976, 4.336, 16.202], [6.582, 4.41, 20.055], [0.198, 6.152, 21.661], [4.085, 0.985, 19.565], [0.232, 0.902, 23.614], [7.965, 9.654, 21.858], [6.879, 1.027, 16.221], [4.109, 10.003, 17.516], [4.568, 4.276, 16.52], [8.317, 5.648, 14.575], [6.426, 9.001, 17.746], [0.893, 4.255, 16.236], [3.306, 9.247, 13.679], [7.485, 7.871, 14.269], [5.106, 5.468, 13.122], [10.151, 8.359, 16.272], [1.73, 2.864, 14.524], [8.199, 7.149, 16.617], [0.489, 2.121, 12.737], [6.135, 5.684, 15.202], [4.192, 7.455, 16.06], [7.977, 0.973, 18.104], [3.969, 7.58, 18.926], [7.582, 2.132, 12.147]]}, "structure_after_r2SCAN": {"cell_angstrom": [10.5, 10.5, 29.0], "elements": "Si O Si O O Si Si O Si O O O O Si O Si O O O O Si O Si O O Si Si Si O O O O Si O O Si O O O Si O O O Si O Si O O O O O O O Si Si O O O O O O O Si Si Si O Si O O Si O O Hf Hf Hf Hf Hf O O O Hf Hf O Hf Hf O O O O O O Hf O O O O O O Hf Hf O Hf O O O O O O Hf O O O Hf O Hf O Hf Hf O O O O O Hf O Hf O O O O O Hf Hf O Hf Hf O O O O O O O O O O Ca Sm O Sm Ca O Sm Ca O O Ca O O Sm O O", "tags": "111100101001000000000101111000010101001010100010101100110001111111110011222122222111221121121212111112121112121222121121221212121221122121112122111111111111111111", "positions_angstrom": [[7.882, 5.123, 8.941], [2.764, 2.128, 12.166], [7.911, 0.503, 11.897], [2.666, 5.461, 16.646], [0.617, 8.298, 5.816], [5.634, 7.336, 8.497], [3.087, 2.405, 13.825], [6.863, 6.361, 8.946], [0.167, 9.51, 12.159], [8.092, 10.269, 7.892], [0.619, 5.64, 5.952], [4.994, 8.039, 9.818], [3.835, 1.949, 5.326], [0.667, 4.243, 6.782], [4.625, 6.351, 7.671], [8.202, 0.136, 6.298], [4.425, 3.103, 7.567], [7.179, 9.641, 5.486], [0.771, 4.534, 8.38], [8.822, 2.155, 8.527], [4.677, 1.736, 8.406], [7.911, 4.176, 10.26], [8.435, 2.931, 7.16], [2.708, 9.136, 9.235], [4.104, 3.626, 14.062], [2.323, 6.289, 11.386], [3.079, 1.148, 10.903], [1.352, 7.004, 6.412], [7.817, 1.752, 6.175], [5.42, 7.312, 5.324], [9.778, 3.491, 6.46], [0.26, 9.266, 10.527], [3.579, 0.453, 5.969], [6.788, 10.039, 12.492], [2.006, 3.444, 6.349], [3.71, 8.778, 10.45], [9.753, 10.49, 5.818], [1.272, 7.04, 8.046], [2.761, 7.883, 11.414], [5.799, 8.831, 5.891], [3.858, 10.216, 11.272], [2.869, 7.014, 5.864], [1.368, 10.333, 12.784], [7.788, 0.97, 8.941], [6.238, 1.427, 8.73], [0.658, 9.84, 6.314], [9.302, 5.958, 8.857], [2.009, 0.063, 5.759], [10.479, 8.049, 12.888], [0.725, 9.852, 7.923], [8.052, 0.256, 10.325], [9.385, 0.064, 12.482], [3.978, 0.544, 7.547], [3.627, 3.347, 6.172], [0.918, 7.068, 13.862], [1.671, 0.859, 10.094], [5.976, 8.555, 7.484], [4.214, 4.76, 5.573], [7.401, 4.099, 7.683], [1.932, 6.156, 12.979], [6.911, 4.621, 12.592], [4.022, 1.926, 9.866], [7.994, 3.699, 11.831], [0.427, 5.982, 8.988], [6.241, 8.767, 13.341], [3.558, 5.358, 11.132], [1.288, 9.896, 9.421], [10.458, 6.091, 14.681], [4.566, 9.791, 5.408], [4.319, 6.324, 6.068], [9.402, 3.896, 12.579], [0.971, 6.126, 10.492], [6.801, 4.324, 21.91], [9.388, 2.571, 23.008], [4.138, 9.574, 23.001], [0.139, 6.266, 19.356], [9.391, 9.571, 23.006], [8.242, 0.825, 23.434], [5.392, 6.072, 21.425], [2.67, 6.073, 21.621], [1.554, 4.324, 21.912], [5.092, 5.97, 19.371], [4.083, 4.287, 18.971], [0.123, 2.449, 19.319], [9.388, 6.07, 23.008], [5.432, 4.327, 23.385], [9.122, 9.371, 17.71], [0.911, 4.371, 19.674], [0.182, 7.826, 23.374], [3.727, 0.966, 14.267], [5.482, 9.354, 14.688], [1.555, 7.824, 21.905], [9.369, 7.95, 19.75], [8.24, 4.324, 23.436], [0.62, 6.73, 17.436], [0.181, 4.32, 23.382], [6.189, 6.051, 17.68], [1.461, 0.802, 19.729], [2.63, 7.46, 17.132], [2.571, 0.821, 17.942], [6.492, 0.675, 19.561], [6.804, 7.819, 21.906], [8.766, 5.803, 18.732], [2.668, 2.576, 21.625], [6.3, 2.956, 17.658], [1.145, 2.33, 17.555], [3.878, 2.016, 16.828], [0.143, 2.566, 21.426], [5.184, 2.656, 19.298], [7.922, 6.07, 21.614], [6.428, 7.815, 19.801], [5.389, 2.582, 21.425], [6.805, 0.824, 21.907], [2.667, 9.575, 21.613], [0.09, 9.538, 19.254], [5.431, 0.826, 23.373], [5.009, 0.578, 15.847], [5.161, 9.537, 19.119], [8.242, 7.817, 23.434], [8.949, 2.981, 18.404], [7.917, 2.576, 21.62], [2.991, 7.828, 23.432], [9.505, 0.734, 19.475], [4.138, 2.576, 23.011], [1.465, 9.546, 17.593], [1.552, 0.824, 21.907], [5.086, 7.887, 12.644], [2.991, 0.822, 23.432], [1.654, 8.041, 14.927], [0.14, 9.575, 21.421], [5.432, 7.824, 23.378], [6.102, 7.522, 15.886], [7.74, 4.411, 17.747], [2.991, 4.327, 23.442], [4.14, 6.074, 23.01], [7.942, 7.722, 18.363], [5.39, 9.57, 21.418], [1.39, 7.833, 19.808], [8.836, 4.301, 16.071], [6.545, 4.347, 19.808], [0.147, 6.069, 21.428], [4.014, 0.916, 19.382], [0.182, 0.819, 23.38], [7.914, 9.571, 21.624], [6.831, 1.02, 15.868], [4.094, 9.968, 17.318], [4.546, 4.231, 16.366], [8.258, 5.551, 14.342], [6.418, 9.0, 17.557], [0.829, 4.307, 16.213], [3.24, 9.218, 13.638], [7.352, 7.808, 14.005], [4.9, 5.466, 12.967], [10.101, 8.281, 16.069], [1.615, 2.803, 14.421], [8.133, 7.16, 16.379], [0.362, 2.112, 12.702], [6.007, 5.672, 15.033], [4.12, 7.527, 15.877], [7.923, 0.915, 17.841], [3.961, 7.576, 18.748], [7.628, 2.088, 12.037]]}, "notes_on_the_results": {"known_limit": "Where our DFT code holds a lanthanide's 4f shell in the core, it uses pslibrary's PAW files with an added f projector. That projector was set by agreement with VASP, so a repeat in VASP isn't wholly independent. "}, "run_times": ["melt and quench of 2 cells with the learned potential PET-MAD, 64 runs (162 atoms): 2,143 to 5,808 s each on 4 vCPUs (AMD EPYC, Intel Xeon).", "r²SCAN relaxation in our DFT code, 128 runs (162 atoms): 126 to 911 s each on 16 vCPUs (AMD EPYC, Intel Xeon).", "HSE06 single point in our DFT code, 4 runs (162 atoms): 661 to 1,191 s each on 16 vCPUs (AMD EPYC, Intel Xeon)."]}